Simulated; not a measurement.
{"formula": "Li3SmDy2S6", "space_group": "C2/m", "property": "effective masses", "method": {"name": "r²SCAN without spin–orbit coupling or phonons, as the bare bands' conductivity masses, averaged over each edge's carriers at 300 K", "program": "Our DFT code and BoltzTraP2 26.3.1", "known_error": "We have no test with 4f electrons in the core, and in our tests against HSE06 with spin–orbit coupling, r²SCAN's mean masses were 8% off for the electrons of 12 semiconductors and 13% off for the holes of nine, which were mostly too light."}, "notes": ["A carrier's mass is the harmonic mean over directions.", "The distance to the next band is the least at one k-point, among the states within 0.1 eV of the edge.", "Real 4f levels, which are left out, can lie within the gap, and then take the place of a band edge.", "Coordinates of k are in the reciprocal axes of the conventional cell.", "The remaining notes are on the crystal's structure and ground state.", "Sm and Dy are calculated as trivalent, with their 4f electrons held in the core, so those moments and levels are left out. Their PAW files are pslibrary's, regenerated with an added f projector that was set by agreement with VASP.", "Sm's empty 4f level may really lie below the conduction band, and narrow the gap.", "The gap in r²SCAN is usually too narrow, unless a real 4f level lies inside it."], "structure": {"cell": {"a": 6.816, "b": 11.808, "c": 6.585, "beta": 110.15}, "sites": [["Li", "2a", 0, 0, 0], ["Li", "4g", 0, 0.3303, 0], ["Sm", "2d", 0, 0.5, 0.5], ["Dy", "4h", 0, 0.1665, 0.5], ["S", "4i", 0.2445, 0, 0.7514], ["S", "8j", 0.2471, 0.1696, 0.2496]], "relaxed_in": "r²SCAN", "starting_structure": "a calculated one from the Alexandria database"}, "values": {"electron_mass_mₑ": 0.47, "electron_masses_by_direction_mₑ": {"along b": 0.44, "along a": 0.44, "normal to the ab plane": 0.54}, "electron_density_of_states_mass_mₑ": 1.2, "effective_density_of_conduction_states_at_300_K_per_cm3": 3.2e+19, "conduction_bottom_at": "zone-boundary point k = (0, 1, 0)", "distance_to_the_next_conduction_band_eV": 0.61, "hole_mass_mₑ": 0.96, "hole_masses_by_direction_mₑ": {"normal to the ab plane": 0.45, "along a": 2.3, "along b": 2.3}, "hole_density_of_states_mass_mₑ": 2.6, "effective_density_of_valence_states_at_300_K_per_cm3": 1.1e+20, "valence_top_at": "near k = (0.12, 0.09, −0.04)", "distance_to_the_next_valence_band_eV": 0.09}, "ground_state": {"method": "r²SCAN", "program": "our DFT code", "energy_above_hull_meV_per_atom": 1, "magnetic_order_without_4f_moments": "none"}, "notes_on_the_results": {"notes": ["The valence band comes within 0.02 eV of its top at a point near k = (0, 0.25, 0) too."]}, "run_times": {"this_property": ["Our DFT code, r²SCAN single point with band energies, 5 runs (12 atoms, 36 k-points): from 7 s (bands at 76 k-points) to 14 s (bands at 320 k-points) on 16 vCPUs (Intel Xeon), summing to 62 s.", "Our DFT code, r²SCAN single point with band energies (12 atoms, 36 k-points, bands at 1 k-point): 8 s on 4 vCPUs (Intel Xeon).", "BoltzTraP2, band interpolation and Boltzmann transport (12 atoms, 5 bands, 596 irreducible k-points): 8 s on 4 vCPUs (AMD EPYC).", "Together these used 18 vCPU-minutes."]}}